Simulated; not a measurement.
{"formula": "Ca6Co3FeO12", "space_group": "C2", "property": "magnetic ground state among collinear orders", "method": {"name": "r²SCAN+U (U = 2.3 eV on Co and 2.5 eV on Fe)", "program": "dft", "known_error": "On oxides and halides with a U in our tests, it told rightly whether a magnet has a net moment or is an antiferromagnet in 158 of 184, missed measured ordered moments by 0.3 μB on average, and gave an order to 10 of 11 that really have none. Its competing phases and elements may have used any of our builds. Put on one zero, their energies agreed within 0.13 meV per atom in nine of ten, but about one magnetic run in fifty ended in another state."}, "notes": ["The moments are spins alone, and a site's is that within a sphere whose radius is about 0.4 of its atom's shortest bond.", "A label such as Co1 counts that element's sites, in the structure's order.", "In our tests on oxides, the gap in r²SCAN with a U missed measured ones by 0.5 eV on average, and was about as often too wide as too narrow.", "With a U, an order of the d orbitals can distort a crystal far more than it really does."], "caution": "Some of these results are doubtful; see the notes after them.", "values": {"magnetic_order": "antiferromagnetic", "kind_of_order_is_decided_in_this_method": false, "net_moment_μB_per_formula_unit": 0.0, "site_moments_μB": {"Co1": [2.94, -2.94], "Fe": [3.94, -3.94], "O4": [0.14, -0.14], "O5": [0.15, -0.15], "O2": [0.11, -0.11], "O3": [0.12, -0.12], "O1": [0.12, -0.12], "O6": [0.12, -0.12]}, "list_of_orders": [{"order": "the ground state's order (spins opposed in none of the Co1–Fe pairs at 5.20 Å, all at 5.46 Å and none at 5.51 Å)", "energy_meV_per_magnetic_atom": -1.3}, {"order": "spins opposed in none of the Co1–Fe pairs at 5.20 Å, half at 5.46 Å and all at 5.51 Å", "energy_meV_per_magnetic_atom": -1.1}, {"order": "spins opposed in half of the Co1–Fe pairs at 5.20 Å, half at 5.46 Å and half at 5.51 Å", "energy_meV_per_magnetic_atom": -0.6}, {"order": "spins opposed in all of the Co1–Fe pairs at 5.20 Å, none at 5.46 Å and all at 5.51 Å", "energy_meV_per_magnetic_atom": 0.0}, {"order": "parallel spins", "energy_meV_per_magnetic_atom": 0}]}, "structure": {"cell": {"a": 8.673, "b": 9.051, "c": 6.288, "beta": 93.54}, "sites": [["Ca", "2a", 0, 0, 0], ["Ca", "2b", 0, 0.2401, 0.5], ["Ca", "4c", 0.1826, 0.5542, 0.6318], ["Ca", "4c", 0.1827, 0.6835, 0.1315], ["Co", "2a", 0, 0.3641, 0], ["Co", "4c", 0.2493, 0.3704, 0.2506], ["Fe", "2b", 0, 0.8705, 0.5], ["O", "4c", 0.0592, 0.7716, 0.7901], ["O", "4c", 0.0611, 0.4708, 0.2922], ["O", "4c", 0.124, 0.0347, 0.6589], ["O", "4c", 0.1242, 0.2054, 0.1598], ["O", "4c", 0.2201, 0.4341, 0.9613], ["O", "4c", 0.2226, 0.8048, 0.4597]], "relaxed_in": "r²SCAN+U (U = 2.3 eV on Co and 2.5 eV on Fe)", "starting_structure": "a calculated one from the Materials Project"}, "ground_state": {"method": "r²SCAN+U", "program": "dft", "energy_above_hull_meV_per_atom": 11}, "notes_on_the_results": {"notes": ["By their coarse meshes of k-points, the list's energies can be several meV off.", "The crystal's relaxation began in space group R32 with 22 atoms in the primitive cell, and didn't keep that symmetry.", "Spins are parallel out to 5.20 Å, and opposed in all of the Co1–Fe pairs at 5.46 Å and in none at 5.51 Å. The spins form alternating (010) layers, 4.5 Å apart.", "This is the lowest state found from 16 collinear starts. The list's distances and energies, per magnetic atom, are from rougher runs with fewer k-points, on the structure relaxed from parallel spins. With the full k-points, and relaxed only where that promised a gain, this state lies 1.3 meV per magnetic atom below parallel spins. Relaxing this order promised next to no gain, so its structure is the one to which the parallel start relaxed. The list leaves out further states, from 0.0 up. The atoms that count as magnetic here are 1/3 of the Co and all of the Fe.", "The electrons with a U may settle in several states, and this is the lowest that a search found in this cell. The orbitals with a U have less symmetry than the starting structure, and the atoms were free to follow. A run that starts from free atoms' orbitals, with high parallel spins, ends instead in a metal. That lies 112 meV per atom above the lowest state that a search of the orbitals finds, with both on a starting guess that a learned potential had relaxed and DFT hadn't."]}}